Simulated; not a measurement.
{"formula": "K2LiLuCl6", "space_group": "Fm-3m", "property": "band gap", "method": {"name": "HSE06, without phonons or spin–orbit coupling, but for the values that name the coupling", "program": "dft"}, "values": {"band_gap_eV": 6.53, "gap_type": "direct", "valence_top_at": "Γ", "conduction_bottom_at": "Γ", "least_direct_gap_eV": 6.53, "band_gap_with_spin_orbit_eV": 6.44}, "structure": {"cell": {"a": 10.083}, "sites": [["K", "8c", 0.25, 0.25, 0.25], ["Li", "4a", 0, 0, 0], ["Lu", "4b", 0.5, 0.5, 0.5], ["Cl", "24e", 0.2471, 0, 0]], "relaxed_in": "r²SCAN+rVV10", "starting_structure": "a calculated one from the Materials Project"}, "ground_state": {"method": "r²SCAN+rVV10", "program": "dft", "energy_above_hull_meV_per_atom": 22, "band_gap_eV": 5.81, "magnetic_order": "none"}, "notes_on_the_results": {"notes": ["The gap with spin–orbit coupling is HSE06's, less the 0.09 eV that the coupling takes from the gap in r²SCAN on this structure."], "on_the_method": {"known_error": "In our tests on 19 halides to which it gave over 6 eV, HSE06 was 2 eV narrower than the measured gap on average."}}, "run_times": {"this_property": ["HSE06 single point with band energies (10 atoms, 3×3×3 k-mesh, bands at 3 k-points): 17 s on 16 vCPUs (AMD EPYC).", "r²SCAN single point, 2 runs (10 atoms): 8 s (4×4×4 k-mesh) and 10 s (6×6×6 k-mesh) on 4 vCPUs (Intel Xeon).", "r²SCAN single point with band energies, 2 runs (10 atoms, 4×4×4 k-mesh): 9 s (bands at 2 k-points) and 10 s (bands at 20 k-points) on 4 vCPUs (Intel Xeon).", "r²SCAN+SOC single point with band energies (10 atoms, 4×4×4 k-mesh, with a search for the band edges over many further k-points): 8 s on 16 vCPUs (Intel Xeon).", "Together these used 9.1 vCPU-minutes.", "Of these, the runs added for a study of the band edges with spin–orbit coupling (methods run: r²SCAN, r²SCAN+SOC) used 4.6 vCPU-minutes.", "A calculation may also rest on runs that weren't added for it."]}}